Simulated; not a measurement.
{"formula": "HfZn2Ge", "space_group": "P4/mmm", "property": "electric field gradients and quadrupole couplings", "method": {"name": "r²SCAN", "program": "dft", "known_error": "In our tests on 74 crystals, 83 quadrupole couplings of various elements lay typically 10% from the measured ones, and within 25% four times in five, though small ones can be far off."}, "notes": ["The gradients are for atoms at rest. Vzz is the tensor's principal value of largest size. A coupling is the size of eQVzz/h, for the isotope's tabulated quadrupole moment Q (Stone, IAEA, INDC(NDS)-0833, 2021).", "Spin–orbit coupling is left out, which can move the gradients at and beside Hf. In our tests it moved some heavy elements' by next to nothing, and Bi's in Bi₂Se₃ by over half."], "caution": "Some of these results are doubtful; see the notes after them.", "structure": {"cell": {"a": 3.932, "c": 4.153}, "sites": [["Hf", "1a", 0, 0, 0], ["Zn", "2e", 0, 0.5, 0.5], ["Ge", "1c", 0.5, 0.5, 0]], "relaxed_in": "r²SCAN", "starting_structure": "a calculated one, made by putting other elements into a structure from the Materials Project or the Crystallography Open Database and relaxing it with the learned potential PET-OMat"}, "values": {"sites": {"Hf": {"Vzz_1e21_V_per_m2": -3.68, "asymmetry": 0.0, "isotope": "177Hf", "quadrupole_coupling_size_MHz": 300, "highest_NQR_line_MHz": 64.3}, "Zn": {"Vzz_1e21_V_per_m2": -4.87, "asymmetry": 0.93, "Vzz_axis": "at right angles to c", "isotope": "67Zn", "quadrupole_coupling_size_MHz": 14.4, "highest_NQR_line_MHz": 3.84}, "Ge": {"Vzz_1e21_V_per_m2": 15.2, "asymmetry": 0.0, "isotope": "73Ge", "quadrupole_coupling_size_MHz": 71.9, "highest_NQR_line_MHz": 12.0}}}, "ground_state": {"method": "r²SCAN", "program": "dft", "energy_above_hull_meV_per_atom": 37, "magnetic_order": "none"}, "notes_on_the_results": {"notes": ["At Hf and Ge, a coarser mesh of k-points may change the gradient by up to a quarter, or by 0.04 × 10²¹ V/m² where it is small.", "Where the asymmetry is near 1, Vzz's sign and axis say little."]}, "run_times": {"this_property": ["r²SCAN single point with electric field gradients (4 atoms, 14,896 k-points): 17 s on 16 vCPUs (AMD EPYC).", "r²SCAN single point with electric field gradients (4 atoms, 6,144 k-points): 31 s on 4 vCPUs (AMD EPYC).", "Together these used 6.6 vCPU-minutes."]}}